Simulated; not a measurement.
{"formula": "Nd3Au6Sn5", "space_group": "Pmmn", "property": "Mössbauer parameters", "of": {"nucleus": "119Sn"}, "method": {"name": "r²SCAN", "program": "our DFT code", "known_error": "In our tests its isomer shifts missed 27 measured ones by 0.12 mm/s on average, and its splittings were typically a quarter off, and too large for tin(II)."}, "notes": ["The parameters are for atoms at rest. Velocities are for the γ ray of 23.87 keV. The splitting has the sign of eQVzz, for the excited level's tabulated quadrupole moment Q of −132 mb (Stone, IAEA, INDC(NDS)-0833, 2021). A site's number counts its element's sites in the structure's order.", "The isomer shift is against CaSnO₃ or SnO₂, from the density at the nucleus by a straight line that is fitted to the measured shifts of 27 sites. How well it ranks similar crystals hasn't been tested. Any hyperfine field from the 4f moments of Nd is left out.", "Spin–orbit coupling is left out, which can move the gradients at and beside Au and Sn. In our tests it moved some heavy elements' by next to nothing, and Bi's in Bi₂Se₃ by over half.", "The remaining notes are on the crystal's structure and ground state.", "Nd is calculated as trivalent, with its 4f electrons held in the core, so their moment and levels are left out. Its PAW file is pslibrary's, regenerated with an added f projector that was set by agreement with VASP.", "The ground state's values with spin–orbit coupling are our DFT code's without it, plus the changes that VASP finds in r²SCAN, since our DFT code can't add it with our PAW files that hold 4f electrons in the core."], "values": {"sites": {"Sn1": {"isomer_shift_mm_per_s": 2.13, "quadrupole_splitting_mm_per_s": -1.34, "Vzz_1e21_V_per_m2": 15.3, "asymmetry": 0.61, "Vzz_axis": "along c"}, "Sn2": {"isomer_shift_mm_per_s": 1.95, "quadrupole_splitting_mm_per_s": -1.39, "Vzz_1e21_V_per_m2": 15.4, "asymmetry": 0.75, "Vzz_axis": "at 69° to its shortest bond (to Au)"}, "Sn3": {"isomer_shift_mm_per_s": 1.68, "quadrupole_splitting_mm_per_s": -0.42, "Vzz_1e21_V_per_m2": 4.96, "asymmetry": 0.26, "Vzz_axis": "towards a neighbouring Au"}}, "mean_isomer_shift_mm_per_s": 1.88}, "structure": {"origin_choice": 2, "cell": {"a": 4.556, "b": 13.524, "c": 10.473}, "sites": [["Nd", "2a", 0.25, 0.25, 0.2442], ["Nd", "4e", 0.25, 0.5684, 0.2448], ["Au", "2b", 0.25, 0.75, 0.0392], ["Au", "2b", 0.25, 0.75, 0.448], ["Au", "4e", 0.25, 0.1031, 0.9773], ["Au", "4e", 0.25, 0.584, 0.6223], ["Sn", "2a", 0.25, 0.25, 0.7795], ["Sn", "4e", 0.25, 0.1117, 0.5227], ["Sn", "4e", 0.25, 0.588, 0.8766]], "relaxed_in": "r²SCAN", "starting_structure": "a calculated one from the Materials Project"}, "ground_state": {"method": "r²SCAN", "program": "our DFT code", "energy_above_hull_meV_per_atom": 6, "magnetic_order_without_4f_moments": "none"}, "notes_on_the_results": {"notes": ["By Löwdin's projections, Sn1's valence shell holds 1.52 s and 2.87 p electrons, of which the p orbital along the axis of Vzz holds 0.85 electrons, and the two across it 1.01 each on average; Sn2's valence shell holds 1.53 s and 2.99 p electrons, of which the p orbital along the axis of Vzz holds 0.85 electrons, and the two across it 1.07 each on average; Sn3's valence shell holds 1.46 s and 3.21 p electrons, of which the p orbital along the axis of Vzz holds 1.02 electrons, and the two across it 1.09 each on average. These counts move charge from anions to cations, so they compare only between sites with like neighbours, and to about 0.03 electron. In our tests such counts followed large changes of a gradient, but not always those of about 10%. In a few test crystals an s electron was worth about +3.6 mm/s of shift, and a p electron −0.4."]}, "run_times": {"this_property": ["Our DFT code, r²SCAN single point with electric field gradients, 2 runs (28 atoms): 63 s (84 k-points) and 82 s (162 k-points) on 16 vCPUs (Intel Xeon).", "Our DFT code, r²SCAN single point (28 atoms, 144 k-points): 2.5 min on 16 vCPUs (Intel Xeon).", "Together these used 78 vCPU-minutes."]}}